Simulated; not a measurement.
{"formula": "C11H8Cl4N3ORe", "space_group": "P-1", "property": "band gap", "method": {"name": "HSE06, without phonons or spin–orbit coupling, but for the values that name the coupling", "program": "dft", "known_error": ""}, "notes": ["HSE06's band edges were sought on its k-mesh, at points where the ground state's bands lie at or near their edges, and where its own levels pointed to a narrower gap. So a place that symmetry doesn't fix is usually taken from those bands, and is only rough.", "The change that spin–orbit coupling makes to the gap is from HSE06 made self-consistent with it.", "Coordinates of k are in the reciprocal axes of the conventional cell."], "structure": {"cell": {"a": 6.868, "b": 8.452, "c": 13.128, "alpha": 78.48, "beta": 77.8, "gamma": 71.57}, "sites": [["Re", "2i", 0.0145, 0.4178, 0.252], ["C", "2i", 0.0989, 0.2008, 0.0414], ["C", "2i", 0.1218, 0.1056, 0.1401], ["C", "2i", 0.1541, 0.8537, 0.6056], ["C", "2i", 0.1837, 0.124, 0.9519], ["C", "2i", 0.2288, 0.9339, 0.1495], ["C", "2i", 0.2496, 0.6273, 0.5136], ["C", "2i", 0.2517, 0.948, 0.5231], ["C", "2i", 0.2931, 0.9542, 0.9619], ["C", "2i", 0.317, 0.858, 0.0601], ["C", "2i", 0.3514, 0.7128, 0.4289], ["C", "2i", 0.3535, 0.8754, 0.4338], ["O", "2i", 0.1656, 0.4454, 0.1361], ["N", "2i", 0.0259, 0.1793, 0.234], ["N", "2i", 0.0538, 0.9214, 0.695], ["N", "2i", 0.1551, 0.6949, 0.6017], ["H", "2i", 0.0075, 0.3316, 0.034], ["H", "2i", 0.1642, 0.1946, 0.8747], ["H", "2i", 0.2434, 0.0751, 0.5309], ["H", "2i", 0.2423, 0.5022, 0.5115], ["H", "2i", 0.2435, 0.8617, 0.2268], ["H", "2i", 0.4041, 0.726, 0.066], ["H", "2i", 0.4315, 0.9451, 0.3682], ["H", "2i", 0.4278, 0.6509, 0.3604], ["Cl", "2i", 0.0752, 0.3362, 0.6748], ["Cl", "2i", 0.2863, 0.3186, 0.3541], ["Cl", "2i", 0.3115, 0.481, 0.8022], ["Cl", "2i", 0.4008, 0.8603, 0.8498]], "relaxed_in": "r²SCAN+rVV10", "starting_structure": "a measured one from the Crystallography Open Database"}, "values": {"band_gap_eV": 1.98, "gap_type": "indirect", "valence_top_at": "near k = (0.45, 0.23, 0.26)", "conduction_bottom_at": "zone-boundary point k = (0, 0.5, 0)", "least_direct_gap_eV": 2.03, "least_direct_gap_at": "zone-boundary point k = (0.5, 0.5, 0)", "band_gap_with_spin_orbit_eV": 1.96, "least_direct_gap_with_spin_orbit_eV": 2.02}, "ground_state": {"method": "r²SCAN+rVV10", "program": "dft", "energy_above_hull_meV_per_atom": 297, "band_gap_eV": 1.23, "band_gap_with_spin_orbit_eV": 1.21, "magnetic_order": "none"}, "notes_on_the_results": {"notes": ["The remaining notes are on the crystal's structure and ground state.", "Its volume ends 5% smaller than in the measured structure from which it began. The calculation leaves out thermal and zero-point expansion."]}, "run_times": {"this_property": ["HSE06 single point with band energies (56 atoms, 18 k-points, bands at 8 k-points): 53 s on 32 vCPUs (Intel Xeon).", "HSE06 single point with band energies (56 atoms, 6 k-points, bands at 2 k-points): 18 s on 16 vCPUs (AMD EPYC).", "HSE06+SOC single point with band energies (56 atoms, 6 k-points, bands at 2 k-points): 3.6 min on 32 vCPUs (Intel Xeon).", "Together these used 2.5 vCPU-hours."]}}